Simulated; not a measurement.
{"formula": "In2TiO5", "space_group": "Pnma", "property": "point defect", "of": {"defect": "O vacancy", "site": ["O", "4c", 0.3714, 0.25, 0.1487]}, "method": {"name": "DD-RSH-CAM supercell at one k-point, with the atoms held where r²SCAN left them after a search in PBEsol, and corrected for its size", "program": "VASP 6.6.1, with our DFT code for the band gap and the permittivities, and pydefect 0.10.1 for the correction", "known_error": "Seven anion vacancies' levels were 0.2 eV from measured ones on average."}, "notes": ["Charges from +2 to 0 were calculated, in a supercell of 128 atoms whose images lie 10.1 Å apart. There, at one mean-value k-point, away from Γ, VASP relaxed ten defect structures with PBEsol, and then, with r²SCAN, the best at each charge that the defect held. A relaxation stops, often at its first step in the second functional, once it is predicted to gain under 4 meV more in the first or 8 meV in the second, and that gain is counted. One that runs out of steps may have up to 50 meV left. The size correction (after Kumagai and Oba) uses a static permittivity of 18 to 28 by axis. Of three sites it is on the one that is lowest at a charge of +2, by 0.26 and 0.85 eV in PBEsol. Its other charges were started only there, and on another site its levels may differ. Of the five sites that O has, only three were calculated.", "Only the nearest neighbours are listed, so longer bonds may be left out.", "The remaining notes are on the crystal's structure and ground state.", "The gap in r²SCAN is typically 20 to 30% too narrow, by our tests."], "caution": "Some of these results are doubtful; see the notes after them.", "values": {"host_band_gap_eV": 4.51, "stable_charges": null, "transition_levels": [{"charges": "+2/0", "above_valence_band_eV": null, "below_conduction_band_eV": null}]}, "structure": {"cell": {"a": 7.277, "b": 3.5, "c": 14.955}, "sites": [["In", "4c", 0.0999, 0.25, 0.0835], ["In", "4c", 0.1725, 0.25, 0.7395], ["Ti", "4c", 0.1088, 0.25, 0.4222], ["O", "4c", 0.2411, 0.25, 0.3195], ["O", "4c", 0.3464, 0.25, 0.4957], ["O", "4c", 0.3714, 0.25, 0.1487], ["O", "4c", 0.4264, 0.25, 0.9545], ["O", "4c", 0.4391, 0.25, 0.6756]], "relaxed_in": "r²SCAN", "starting_structure": "a calculated one from the Materials Project"}, "ground_state": {"method": "r²SCAN", "program": "our DFT code", "energy_above_hull_meV_per_atom": 0, "magnetic_order": "none"}, "notes_on_the_results": {"notes": ["VASP then ran DD-RSH-CAM on two of the defect's structures and on the perfect cell, with the atoms held. Those are the states that were stable in r²SCAN or might become so, and the hybrid hasn't tested any other charge. The valence-band top is the perfect cell's highest level, moved by r²SCAN's step from its k-point to the true top, and the gap of 4.5 eV is DD-RSH-CAM's by our DFT code. DD-RSH-CAM's share of exact exchange falls from 100% at short range to 20% at long range, which is the inverse of the crystal's electronic permittivity, and is half way between at 0.3 Å. Where a band edge is made of d levels whose shell isn't full, DD-RSH-CAM's gap can be far too wide: by 1 to 3 eV in the monoxides from MnO to NiO (Liu et al., 2020, J. Phys.: Condens. Matter 32, 015502). In our tests it is 0.7 eV too wide in TiO₂, whose shell is empty, and in LiCoO₂, whose cobalt has no moment, it is 6.5 eV where HSE06 gives 4.2.", "As the Fermi level rises through the gap, the defect's charge seems to go from +2 to 0. (+2/0) isn't settled: at a charge of +1, the search for a trapped electron found only one that has at most a quarter of its orbital on any one atom, and whose depth this method can't give. Such a carrier can still be a small polaron that one atom shares with its neighbours. By r²SCAN or r²SCAN+rVV10, with the self-interaction taken out, most that we examined had over two thirds of their orbital on seven atoms. Whatever that state's energy, the charges +2 and 0 cross 3.93 eV above the valence-band top and 0.59 eV below the conduction-band bottom. The charge of 0 may not be stable at all, since the state at a charge of +1 may lie lower. No negative state was found to be stable in the gap.", "Counting from the valence-band top, the study from r²SCAN's energies, in HSE06's gap of 3.7 eV, has (+2/0) unsettled at 3.34 eV. Not all of that study's levels are settled.", "At a charge of +2, one O atom nearby moves 1.0 Å, to lie between two empty sites, and then has 2 Ti at 1.84 to 1.99 Å, while one other O atom moves 1.0 Å towards the site. At a charge of 0, its nearest Ti (at first 2.03 Å away) moves about 0.2 Å outwards, and its 3 nearest In (at first 2.20 to 2.24 Å away) move about 0.05 Å inwards.", "No run was made at a negative charge, since the search stops where PBEsol shows no level of the defect's own for more electrons, so such a state isn't ruled out."]}, "run_times": {"this_property": ["Our DFT code, r²SCAN DFPT permittivity and Born charges with their ground state (32 atoms, 42 k-points, further k-points of its own for the field's response): 39 s on 16 vCPUs (AMD EPYC).", "Our DFT code, RPA@r²SCAN dielectric matrix at one q-point with its ground state (32 atoms, 4 k-points, 1,589 empty bands, 150 eV screening cutoff): 84 s on 16 vCPUs (AMD EPYC).", "Our DFT code, DD-RSH-CAM single point (32 atoms, 30 k-points): 3.2 min on 16 vCPUs (AMD EPYC).", "Our DFT code, DD-RSH-CAM's screened stand-in single point with band energies (32 atoms, 30 k-points, bands at 3 k-points): 5.2 min on 16 vCPUs (AMD EPYC).", "Our DFT code, r²SCAN single point (32 atoms, 30 k-points): 18 s on 4 vCPUs (AMD EPYC).", "Our DFT code, HSE06 single point with band energies (32 atoms, 30 k-points, bands at 3 k-points): 3.9 min on 16 vCPUs (AMD EPYC).", "Our DFT code, r²SCAN single point with band energies (32 atoms, 64 k-points, bands at 4 k-points): 13 s on 16 vCPUs (AMD EPYC).", "Our DFT code, r²SCAN DFPT Γ-point phonons, permittivity and Born charges with their ground state (32 atoms, 42 k-points, further k-points of its own for the field's response): 1.8 min on 16 vCPUs (AMD EPYC).", "pydefect, finite-size charge corrections, 14 runs: 2 to 11 s each on 4 vCPUs (AMD EPYC), summing to 59 s.", "Its runs, timed or not, include those on the perfect crystal, and the semilocal search for the defect's structures."]}}